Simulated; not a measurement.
{"formula": "Ti3MnPd2Al3", "space_group": "P-62m", "property": "Bader charges", "method": {"name": "r²SCAN, with Bader's analysis of the density", "program": "our DFT code", "known_error": "In our tests on over 100 crystals, our DFT code's and VASP's mean charges of an element differed by 0.01 e in the median, and by about 0.3 e at most, in perchlorates, where our DFT code's match a calculation with all the electrons."}, "notes": ["A Bader charge is not an oxidation state: in a salt it's usually smaller, and in an alloy it also counts how the atoms share the space.", "Our own script averages the atoms' charges, and gives any maximum of the density on a bond between two like atoms of a non-metal or metalloid to those atoms.", "Electrons between the atoms, as in an electride, count as an atom's unless the density has a maximum there."], "caution": "The crystal's structure or ground state is in some doubt; see the notes after the results.", "structure": {"cell": {"a": 7.321, "c": 2.906}, "sites": [["Ti", "3f", 0.2612, 0, 0], ["Mn", "1b", 0, 0, 0.5], ["Pd", "2c", "1/3", "2/3", 0], ["Al", "3g", 0.6229, 0, 0.5]], "relaxed_in": "r²SCAN", "starting_structure": "a calculated one from the Alexandria database"}, "values": {"mean_charges_e": {"Ti": 1.14, "Mn": -1.83, "Pd": -1.96, "Al": 0.77}, "mean_basin_volumes_Å3": {"Ti": 11.0, "Mn": 18.3, "Pd": 24.0, "Al": 11.9}}, "ground_state": {"method": "r²SCAN", "program": "our DFT code", "energy_above_hull_meV_per_atom": 64, "magnetic_order": "ferrimagnetic", "kind_of_order_is_decided_in_this_method": false}, "notes_on_the_results": {"notes": ["The remaining notes are on the crystal's structure and ground state.", "The magnetic order is undecided, since the lowest states are too close to rank with confidence. DFT often gives a metal weak moments that the real one lacks, so this one's may not be real."]}, "run_times": {"this_property": ["Our DFT code, r²SCAN single point with Bader charges (9 atoms, 833 k-points, spin-polarised): 2.1 min on 4 vCPUs (AMD EPYC)."]}}